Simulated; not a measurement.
{"material": "amorphous Y₃₅Si₃₀B₂₇Al₈ oxide", "nominal_atomic_percent": {"Al": 3.02, "B": 10.19, "O": 62.26, "Si": 11.32, "Y": 13.21}, "how_its_cells_were_made": "The learned potential PET-MAD-S 1.6 cooled 6 melts of about 98 atoms (starting temperature 3900 to 4400 K) at 110 to 120 K/ps, with its pressure corrected to DFT's, to 45% of their starting temperature, and then to 300 K in a few ps. VASP, in r²SCAN+rVV10 without spin, then relaxed each glass's atoms and volume at 0 K. Springs kept the hot anions from pairing. So fast a quench leaves more disorder than a real glass has, and the composition may really crystallise or unmix.", "cell": "Number 1 of 6. One cell's values scatter about the glass's.", "atoms_in_the_cell": {"Al": 3, "B": 10, "O": 61, "Si": 11, "Y": 13}, "structure": {"method": "A learned potential's quench, last relaxed in r²SCAN+rVV10 by our DFT code.", "cubic_cell_side_angstrom": 10.607, "positions_angstrom": {"Al": [[9.46, 4.61, 9.89], [3.2, 5.54, 5.01], [0.56, 4.89, 7.12]], "B": [[1.35, 6.96, 5.2], [0.63, 1.69, 5.95], [5.43, 2.38, 2.16], [1.52, 9.24, 6.6], [1.16, 5.24, 2.93], [9.08, 10.5, 9.91], [10.17, 6.89, 9.07], [4.79, 1.77, 8.54], [7.66, 2.18, 3.66], [0.26, 0.17, 8.02]], "O": [[6.37, 9.73, 9.39], [10.4, 1.21, 4.99], [2.53, 7.2, 4.49], [4.69, 3.61, 1.85], [7.59, 2.54, 7.08], [8.6, 1.03, 10.59], [8.7, 5.91, 4.38], [2.15, 9.84, 5.54], [7.34, 1.16, 4.66], [5.6, 0.95, 7.59], [1.55, 5.73, 5.87], [0.23, 4.34, 3.53], [0.26, 1.52, 7.29], [4.23, 8.06, 10.29], [6.38, 2.15, 0.99], [6.22, 6.36, 10.47], [7.2, 9.63, 6.89], [10.51, 5.54, 8.58], [10.59, 3.25, 9.99], [4.72, 9.65, 3.71], [8.28, 7.77, 2.48], [8.88, 4.26, 1.02], [1.36, 0.1, 8.89], [0.64, 7.58, 9.75], [8.89, 9.53, 4.89], [8.46, 3.28, 4.15], [3.77, 5.6, 0.61], [9.02, 9.28, 10.47], [6.3, 2.71, 3.3], [0.77, 6.22, 2.17], [9.37, 7.59, 8.1], [6.07, 4.5, 7.06], [9.19, 6.44, 10.22], [0.21, 7.64, 5.15], [0.46, 9.48, 2.13], [6.84, 10.28, 1.56], [2.6, 4.93, 3.11], [6.7, 6.98, 7.49], [7.84, 4.29, 9.19], [2.13, 8.17, 7.16], [4.51, 6.37, 5.98], [2.11, 3.52, 0.99], [8.43, 1.57, 2.51], [9.91, 4.35, 6.07], [1.84, 3.85, 7.69], [0.96, 1.14, 0.9], [1.76, 2.34, 5.6], [3.72, 3.95, 5.59], [4.58, 1.21, 2.23], [2.72, 9.81, 0.69], [3.71, 2.28, 7.62], [9.51, 0.15, 8.62], [2.34, 0.28, 3.09], [5.67, 2.87, 9.0], [4.17, 1.28, 4.89], [6.6, 5.62, 2.7], [4.42, 6.0, 8.61], [0.26, 9.73, 6.96], [6.79, 7.62, 4.55], [4.59, 9.14, 7.54], [4.13, 1.11, 9.62]], "Si": [[2.79, 3.09, 6.61], [5.43, 6.01, 7.29], [3.29, 4.39, 1.6], [7.57, 1.05, 1.21], [3.92, 0.47, 3.56], [5.92, 9.98, 7.84], [4.64, 6.52, 10.17], [1.64, 10.5, 1.62], [7.53, 6.67, 3.42], [9.46, 4.45, 4.54], [6.9, 3.51, 8.15]], "Y": [[7.11, 9.62, 3.66], [1.85, 2.21, 9.55], [4.01, 8.56, 5.58], [7.59, 7.81, 9.4], [4.88, 10.23, 0.39], [2.36, 8.74, 9.26], [8.55, 7.73, 6.12], [0.34, 9.78, 4.29], [5.7, 2.52, 5.62], [10.13, 7.72, 1.17], [10.43, 2.89, 1.53], [8.67, 0.72, 6.45], [6.78, 4.49, 0.9]]}}, "density": {"method": "The volume that VASP's r²SCAN+rVV10 gave after the learned potential's quench.", "known_error": "It was 4% from the measured density (root mean square) in 45 oxide glasses and dense films.", "g_per_cm3": 3.66}, "thermal_conductivity": {"method": "Calculated by the harmonic theory of Allen and Feldman, in r²SCAN+rVV10 without spin, by our plane-wave PAW DFT code. That relaxed the cell's atoms again at its volume, to 0.003 eV/Å, and found its force constants by perturbation theory, at 500 eV and Γ. They were interpolated to 4×4×4 wavevectors, with the long-ranged forces of the Born charges. A mode's diffusivity sums its couplings to the others by the heat flux, and we gave that sum's delta function a Gaussian's standard deviation of 1.5 meV, which is four spacings of the lower half of the modes. The modes have Bose–Einstein statistics, and the structure is frozen at every temperature. Anharmonicity, the long free paths of sound waves, any electrons' heat and a film's interfaces are left out.", "known_error": "It usually reads low, and it failed its check on films. For about 55 bulk oxide glasses at room temperature, it gave a median 0.8 of the measured value, and 0.65 to 1.1 for eight in ten. About a quarter of those were measured as diffusivities, which we multiplied by our own heat capacities. For 19 oxide and nitride films the median was 0.8 too, but that range was 0.5 to 1.6, and it predicted the changes between one laboratory's films no better than assuming none. In–Zn and In–Ga–Zn oxides read 0.45 to 0.75, and no oxide of Hf or Zr could be checked. Other temperatures are nearly unchecked, and the cold values can be much lower still, as Si₃N₄'s was at 100 K.", "at_300_k_w_per_m_k": 0.782, "along_x_y_and_z_at_300_k_w_per_m_k": [0.847, 0.801, 0.698], "by_temperature_w_per_m_k": {"100 K": 0.419, "150 K": 0.564, "200 K": 0.661, "250 K": 0.731, "300 K": 0.782, "400 K": 0.853, "500 K": 0.897, "600 K": 0.925}}, "dielectric_response": {"method": "Perturbation theory in r²SCAN+rVV10 by our DFT code, on a shifted 2×2×2 mesh, with the ions' part from the harmonic modes at Γ. One soft mode can dominate that part in a cell.", "known_error": "These weren't themselves checked against measurements. In 356 oxide cells both constants were a median 2% above those of a method in VASP, whose static constant erred by about 25% against measured oxides. That one was 1.6 to 1.8 times too high for five of nine films with much La or Zr, and only 0.4 to 0.6 of the four highest measured constants, those of Nb₂O₅, SrTa₂O₆, LaLuO₃ and a bismuth borate.", "electronic_dielectric_constant": 2.96, "static_dielectric_constant": 10.9, "mean_born_charges_e": {"Al": 2.89, "B": 2.35, "O": -1.9, "Si": 3.27, "Y": 3.66}}, "run_times": ["r²SCAN+rVV10 relaxation, perturbation theory with a field and Allen–Feldman sums in our DFT code (98 atoms): 301 s on 16 vCPUs (AMD EPYC)."]}